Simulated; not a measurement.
{"formula": "RaPuO4(OH)·H2O", "space_group": "P-1", "property": "effective masses", "method": {"name": "r²SCAN without spin–orbit coupling or phonons, as the bare bands' conductivity masses, averaged over each edge's carriers at 300 K", "program": "The DFT code and BoltzTraP2 26.3.1"}, "notes": ["A carrier's mass is the harmonic mean over directions.", "The distance to the next band is the least at one k-point, among the states within 0.1 eV of the edge.", "A density-of-states mass is that of one band with both spins which would hold as many carriers.", "The moments are held in their order, which a real crystal may have lost at 300 K. Another order, even of nearly the same energy, can halve or double a heavy mass.", "Values are capped at 50 mₑ. A heavier mass is only rough, and the interpolation's noise can make it far too light.", "In reality an actinide's 5f bands are much changed by spin–orbit coupling and by correlation, which are left out, so the figures for any edge that is made of them are only a rough guide.", "Coordinates of k are in the reciprocal axes of the conventional cell.", "The remaining notes are on the crystal's structure and ground state.", "Nearly all the compounds of Ra from which the hull is built are copies of like elements' compounds, so a missing competing phase is likelier than usual.", "A partly filled 5f shell has several states in r²SCAN, and a calculation can end in one that is up to 0.1 eV per atom above the lowest, with another gap and another ranking of the magnetic orders.", "r²SCAN puts the filled 5f levels of plutonium too high and the empty ones too low, so the real gap may be much wider than r²SCAN's, as it was by 1.5 to 2 eV in our tests of three dioxides.", "With spin–orbit coupling a gap in r²SCAN is usually too narrow, so it needn't be nearer the real one than the gap without.", "r²SCAN can choose the wrong magnetic order, or give one to a crystal that really has none."], "caution": "Some of these results are doubtful; see the notes after them.", "values": {"electron_mass_mₑ": 25, "electron_masses_by_direction_mₑ": {"at 18° from b": 13, "at 20° from the normal to the ab plane": 38, "at 25° from a": "over 50"}, "electron_density_of_states_mass_mₑ": 10, "effective_density_of_conduction_states_at_300_K_per_cm3": 8.4e+20, "conduction_bottom_at": "zone-boundary point k = (0, 0.5, −0.5)", "distance_to_the_next_conduction_band_of_its_spin_eV": 0.01, "distance_to_the_conduction_bottom_of_the_other_spin_eV": 0.03, "hole_mass_mₑ": "over 50", "hole_masses_by_direction_mₑ": {"at 25° from the normal to the bc plane": "over 50", "at 7° from [011]": "over 50", "at 23° from [1−10]": "over 50"}, "hole_density_of_states_mass_mₑ": 26, "effective_density_of_valence_states_at_300_K_per_cm3": 3.4e+21, "valence_top_at": "zone-boundary point k = (0.5, 0.5, 0)", "distance_to_the_next_valence_band_of_its_spin_eV": 0.0, "distance_to_the_valence_top_of_the_other_spin_eV": 0.01}, "structure": {"cell": {"a": 6.85, "b": 7.071, "c": 7.588, "alpha": 89.81, "beta": 65.52, "gamma": 65.42}, "sites": [["Ra", "2i", 0.2137, 0.4531, 0.166], ["Pu", "1a", 0, 0, 0], ["Pu", "1h", 0.5, 0.5, 0.5], ["O", "2i", 0.073, 0.2293, 0.9807], ["O", "2i", 0.2143, 0.4959, 0.5382], ["O", "2i", 0.2465, 0.843, 0.0678], ["O", "2i", 0.2935, 0.8623, 0.6653], ["O", "2i", 0.3253, 0.0751, 0.338], ["O", "2i", 0.4691, 0.4269, 0.7427], ["H", "2i", 0.2629, 0.9511, 0.5721], ["H", "2i", 0.3596, 0.9499, 0.2556], ["H", "2i", 0.479, 0.0632, 0.3253]], "relaxed_in": "r²SCAN", "starting_structure": "a guess, made by putting other elements into another crystal's structure, with its cell estimated from like compounds, by learned potentials and a fit to DFT's volumes"}, "ground_state": {"method": "r²SCAN", "program": "dft", "energy_above_hull_meV_per_atom": 2, "magnetic_order": "ferrimagnetic"}, "notes_on_the_results": {"notes": ["Electrons, whose edge lies at the zone-boundary point k = (0, 0.5, −0.5): 12.9 mₑ at 18° from b, 38.3 at 20° from the normal to the ab plane and 58 at 25° from a, with a harmonic mean of 24.8. Their density-of-states mass, that of one band with both spins which would hold as many carriers as all their valleys do, is 10.4 mₑ. At the edge's own wavevector, the next band of its spin lies 0.09 eV higher. Among the states within 0.1 eV of the edge, that vertical distance falls to about 0.01 eV. The other spin's edge lies about 0.03 eV higher.", "The valence band comes within 0.02 eV of its top at the zone-boundary point k = (0, 0.5, −0.5) too.", "Holes, whose edge lies at the zone-boundary point k = (0.5, 0.5, 0): 140 mₑ at 25° from the normal to the bc plane, 240 at 7° from [011] and 620 at 23° from [1−10], with a harmonic mean of 230. Their band comes within 0.02 eV of that edge at the zone-boundary point k = (0, 0.5, −0.5), where the gap counts as direct. Their density-of-states mass, that of one band with both spins which would hold as many carriers as all their valleys do, is 26.1 mₑ. At the edge's own wavevector, the next band of its spin lies 0.22 eV lower. Among the states within 0.1 eV of the edge, that vertical distance falls to zero. The other spin's edge lies about 0.01 eV lower.", "The remaining notes are on the crystal's structure and ground state.", "The ground state's moments on plutonium are the spins alone, without the orbital moments that spin–orbit coupling brings. The real moments on plutonium, and their order, may be quite different, or they may vanish.", "Its opposed Pu moments are equal, as in an antiferromagnet, and it counts as ferrimagnetic only because no symmetry relates their sites."], "on_the_method": {"known_error": "We have no test on magnets or on bands as narrow as its electrons' and holes', whose masses depend strongly on the functional, and whose real carriers often hop as small polarons."}}, "run_times": {"this_property": ["r²SCAN single point with band energies, 4 runs (22 atoms, 144 k-points, spin-polarised): from 1.9 min (bands at 92 k-points) to 4.2 min (bands at 320 k-points) on 16 vCPUs (Intel Xeon), summing to 12 min.", "BoltzTraP2, band interpolation and Boltzmann transport (22 atoms, 22 bands, 363 irreducible k-points): 8 s on 4 vCPUs (Intel Xeon).", "Together these used 3.2 vCPU-hours."]}}